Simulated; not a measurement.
{"formula": "Nb6VCr", "space_group": "I4/mmm", "property": "electric field gradients and quadrupole couplings", "method": {"name": "r²SCAN", "program": "dft", "known_error": "In our tests on 74 crystals, none a known magnet or with a U, 83 quadrupole couplings lay typically 10% from the measured ones, but small ones can be far off, and in four salts with nearly degenerate d orbitals Fe's Mössbauer splittings were mostly 1.6 to 3 times too large."}, "notes": ["The gradients are for atoms at rest. Vzz is the tensor's principal value of largest size. A coupling is the size of eQVzz/h, for the isotope's tabulated quadrupole moment Q (Stone, IAEA, INDC(NDS)-0833, 2021). A site's number counts its element's sites in the structure's order.", "The gradients are those of the magnetic state, whose order, uneven filling of the orbitals or slight distortion can give a site a gradient or an asymmetry that the structure's symmetry forbids. Where it makes a site's atoms differ, the largest is given. An NQR line leaves out the hyperfine field of that order, which would split it.", "The remaining notes are on the crystal's structure and ground state.", "r²SCAN puts the magnetic metals Cr, Fe and Co too low in energy beside many of their compounds, so one that has been made can seem unstable, most of all where that element is among its competing phases.", "r²SCAN can give a metal moments that are too large, or that the real one lacks, and can choose the wrong order."], "caution": "Some of these results are doubtful; see the notes after them.", "values": {"sites": {"Nb1": {"Vzz_1e21_V_per_m2": -0.53, "asymmetry": 0.0, "Vzz_axis": "along c", "isotope": "93Nb", "quadrupole_coupling_size_MHz": 4.08, "highest_NQR_line_MHz": 0.68}, "Nb2": {"Vzz_1e21_V_per_m2": -0.83, "asymmetry": 0.09, "Vzz_axis": "at right angles to c", "isotope": "93Nb", "quadrupole_coupling_size_MHz": 6.43, "highest_NQR_line_MHz": 1.07}, "V": {"Vzz_1e21_V_per_m2": -0.84, "asymmetry": 0.0, "isotope": "51V", "quadrupole_coupling_size_MHz": 1.05, "highest_NQR_line_MHz": 0.226}, "Cr": {"Vzz_1e21_V_per_m2": 0.16, "asymmetry": 0.0, "isotope": "53Cr", "quadrupole_coupling_size_MHz": 0.596, "highest_NQR_line_MHz": 0.298}}}, "structure": {"cell": {"a": 4.602, "c": 12.761}, "sites": [["Nb", "4e", 0, 0, 0.2496], ["Nb", "8g", 0, 0.5, 0.1204], ["V", "2a", 0, 0, 0], ["Cr", "2b", 0, 0, 0.5]], "relaxed_in": "r²SCAN", "starting_structure": "a calculated one from the Alexandria database"}, "ground_state": {"method": "r²SCAN", "program": "dft", "energy_above_hull_meV_per_atom": 89, "magnetic_order": "ferrimagnetic"}, "notes_on_the_results": {"notes": ["At Nb1, a coarser mesh of k-points changes the gradient by 15%.", "By Löwdin's projections, Nb1's d orbitals hold 4.41 electrons, and dxy + dx²−y² − (dxz + dyz)/2 − dz² is +0.02, with z along the axis of Vzz; Nb2's d orbitals hold 4.38 electrons, and dxy + dx²−y² − (dxz + dyz)/2 − dz² is +0.02, with z along the axis of Vzz. These counts move charge from anions to cations, so they compare only between sites with like neighbours, and to about 0.03 electron. A positive imbalance makes Vzz more positive, but uneven p orbitals, which aren't counted, often outweigh it.", "At V and Cr, a coarser mesh of k-points may change the gradient by up to a quarter, or by 0.04 × 10²¹ V/m² where it is small."]}, "run_times": {"this_property": ["r²SCAN single point with electric field gradients, 2 runs (8 atoms, spin-polarised): 32 s (1,600 k-points) and 65 s (3,087 k-points) on 16 vCPUs (AMD EPYC).", "r²SCAN single point (8 atoms, 800 k-points, spin-polarised): 3.7 min on 4 vCPUs (Intel Xeon).", "Together these used 41 vCPU-minutes."]}}